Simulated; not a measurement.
{"formula": "TmIr2", "space_group": "Fd-3m", "property": "electric field gradients and quadrupole couplings", "method": {"name": "r²SCAN", "program": "our DFT code", "known_error": "These runs use's own PAW data, which differ from the ground state's."}, "notes": ["The gradients are for atoms at rest. Vzz is the tensor's principal value of largest size. A coupling is the size of eQVzz/h, for the isotope's tabulated quadrupole moment Q (Stone, IAEA, INDC(NDS)-0833, 2021).", "Spin–orbit coupling is left out, which can move the gradients at and beside Ir. In our tests it moved some heavy elements' by next to nothing, and Bi's in Bi₂Se₃ by over half.", "In our tests on five metals of lanthanides with 4f in the core, each relaxed in both codes, our DFT code's and VASP's gradients at atoms other than the lanthanide and Pt differed by up to a quarter, and small ones and their asymmetries by more.", "Any hyperfine field from the 4f moments of Tm is left out.", "The remaining notes are on the crystal's structure and ground state.", "A real form can lie above another if it is made at high pressure or temperature. DFT can also misrank two forms, as r²SCAN puts rutile above anatase, and hcp Co above bcc.", "Tm is calculated as trivalent, with its 4f electrons held in the core, so their moment and levels are left out. Its PAW file is pslibrary's, regenerated with an added f projector that was set by agreement with VASP.", "The ground state's values with spin–orbit coupling are our DFT code's without it, plus the changes that VASP finds in r²SCAN, since our DFT code can't add it with our PAW files that hold 4f electrons in the core."], "caution": "The crystal's structure or ground state is in some doubt; see the notes after the results.", "values": {"sites": {"Tm": {"Vzz_1e21_V_per_m2": 0.0}, "Ir": {"Vzz_1e21_V_per_m2": -22.3, "asymmetry": 0.0, "Vzz_axis": "along ⟨111⟩", "isotope": "191Ir", "quadrupole_coupling_size_MHz": 440, "highest_NQR_line_MHz": 220}}}, "structure": {"origin_choice": 2, "cell": {"a": 7.478}, "sites": [["Tm", "8a", 0.125, 0.125, 0.125], ["Ir", "16d", 0.5, 0.5, 0.5]], "relaxed_in": "r²SCAN", "starting_structure": "a measured one from the Crystallography Open Database"}, "ground_state": {"method": "r²SCAN", "program": "our DFT code", "energy_above_hull_meV_per_atom": 14, "magnetic_order_without_4f_moments": "none"}, "notes_on_the_results": {"notes": ["Among the atoms of Ir, Vzz lies along 4 different directions.", "By Löwdin's projections in our DFT code, Ir's d orbitals hold 7.97 electrons, and dxy + dx²−y² − (dxz + dyz)/2 − dz² is +0.24, with z along the axis of Vzz. These counts move charge from anions to cations, so they compare only between sites with like neighbours, and to about 0.03 electron. A positive imbalance makes Vzz more positive, but uneven p orbitals, which aren't counted, often outweigh it.", "The gradient at Ir is less sure than the known error says.", "The remaining notes are on the crystal's structure and ground state.", "The crystal lies 14 meV per atom above another structure of this formula, one from OQMD in space group P6_3/mmc.", "Spin–orbit coupling takes the ground state's density of states at the Fermi level from 0.54 to 0.65 per eV per atom."]}, "run_times": {"this_property": ["Our DFT code, r²SCAN single point with electric field gradients (6 atoms, 16×16×16 k-mesh): 30 s on 4 vCPUs (Intel Xeon).", "Our DFT code, r²SCAN single point with electric field gradients on a coarser k-mesh as a check (6 atoms, 12×12×12 k-mesh): 24 s on 4 vCPUs (Intel Xeon).", "Our DFT code, r²SCAN single point (6 atoms, 1,024 k-points): 7 s on 4 vCPUs (AMD EPYC).", "Together these used 4.1 vCPU-minutes."]}}